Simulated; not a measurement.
{"formula": "La3Rh2CuIn3", "space_group": "P-62m", "property": "relaxed structure and formation energy", "method": {"name": "r²SCAN", "program": "dft", "known_error": "On alloys and other crystals with few anions or none in our tests, it missed measured formation enthalpies by 0.05 eV per atom and volumes by 1.5% on average. Its competing phases and elements may have used any of our builds. Put on one zero, their energies agreed within 0.13 meV per atom in nine of ten, but about one magnetic run in fifty ended in another state."}, "notes": ["A learned potential took the relaxation's first steps, and DFT finished it. No distortion of lower symmetry was looked for, except any that an order of spins or orbitals brings, so the crystal may be unstable against one.", "The hull is built from a list of measured and predicted phases of these elements, in the same method. Most of those were relaxed by a learned potential and then loosely by DFT, which in a few left the potential's cell as it was.", "In our tests the cohesive energies of 22 transition metals missed by 0.4 eV per atom on average, and a compound carries its elements' errors in proportion.", "The states at the Fermi level are averaged over about 0.1 eV.", "The formation energy is relative to double hcp La, fcc Rh, fcc Cu and tetragonal In.", "Our list of phases has no other structure of this formula, so none was compared."], "values": {"formation_energy_eV_per_atom": -0.712, "energy_above_hull_meV_per_atom": 0, "cohesive_energy_eV_per_atom": 4.46, "band_gap_eV": 0.0, "states_at_fermi_level_per_eV_per_atom": 0.64, "unenhanced_sommerfeld_coefficient_mJ_per_K2_per_mol_of_atoms": 1.5, "density_g_per_cm3": 8.22, "volume_Å3_per_atom": 23.14, "magnetic_order": "none", "dimensions_of_bonding": 3, "is_polar": false, "nearest_neighbours_Å": {"Cu–In": 2.77, "Rh–In": 2.94, "La–Rh": 3.09}, "neighbours": {"La": "4 Rh at 3.09 Å, 1 Cu at 3.18 Å, 6 In (2 at 3.32 and 4 at 3.47 Å) and 4 La at 3.94 Å", "Rh": "3 In at 2.94 Å and 6 La at 3.09 Å", "Cu": "6 In at 2.77 Å and 3 La at 3.18 Å", "In": "2 Cu at 2.77 Å, 2 Rh at 2.94 Å, 2 In at 3.16 Å and 6 La (2 at 3.32 and 4 at 3.47 Å)"}, "lowest_mixture_of_other_formulas": [{"formula": "La3Rh2In3", "space_group": "C2/m", "share_of_atoms": 0.711, "formation_energy_eV_per_atom": -0.792, "structure_is_from": "OQMD"}, {"formula": "LaCu5In", "space_group": "Pnnm", "share_of_atoms": 0.156, "formation_energy_eV_per_atom": -0.233, "structure_is_from": "the Materials Project"}, {"formula": "LaRhIn", "space_group": "Pnma", "share_of_atoms": 0.133, "formation_energy_eV_per_atom": -0.824, "structure_is_by_analogy": true}], "energy_above_that_mixture_meV_per_atom": -3}, "structure": {"cell": {"a": 7.586, "c": 4.178}, "sites": [["La", "3f", 0.4193, 0, 0], ["Rh", "2d", "1/3", "2/3", 0.5], ["Cu", "1a", 0, 0, 0], ["In", "3g", 0.7593, 0, 0.5]], "relaxed_in": "r²SCAN", "before_relaxation": {"source": "a calculated one from the Open Quantum Materials Database", "space_group": "P-62m", "cell": {"a": 7.637, "c": 4.191}, "sites": [["La", "3f", 0.4175, 0, 0], ["Rh", "2d", "1/3", "2/3", 0.5], ["Cu", "1a", 0, 0, 0], ["In", "3g", 0.7564, 0, 0.5]]}}, "notes_on_the_results": {"notes": ["The relaxed crystal is itself among the listed phases, one from OQMD.", "No lower state came from starting with parallel spins."]}, "run_times": {"relaxation_and_ground_state": ["The learned potential PET-MAD, first guess at the structure, which DFT may not use (9 atoms): 12 s on 4 vCPUs (Intel Xeon).", "r²SCAN single point, 5 runs (9 atoms): from 13 s (225 k-points, light settings) to 20 s (225 k-points, spin-polarised, light settings) on 4 vCPUs (AMD EPYC), summing to 83 s.", "r²SCAN relaxation (9 atoms, 225 k-points, 5 steps): 26 s on 4 vCPUs (AMD EPYC).", "r²SCAN single point with band energies (9 atoms, 270 k-points, bands at 120 k-points): 15 s on 16 vCPUs (AMD EPYC).", "Together these used 12 vCPU-minutes."]}}